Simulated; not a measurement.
{"formula": "TiF3", "space_group": "C2/c", "property": "effective masses", "method": {"name": "r²SCAN+U without spin–orbit coupling or phonons, as the bare bands' conductivity masses, averaged over each edge's carriers at 300 K", "program": "The DFT code and BoltzTraP2 26.3.1"}, "notes": ["A carrier's mass is the harmonic mean over directions.", "The distance to the next band is the least at one k-point, among the states within 0.1 eV of the edge.", "A density-of-states mass is that of one band with both spins which would hold as many carriers.", "The moments are held in their order, which a real crystal may have lost at 300 K. Another order, even of nearly the same energy, can halve or double a heavy mass.", "These masses can depend strongly on the U, and with the same U two codes differed by a quarter in one of our tests. Real carriers in such a crystal may hop as small polarons, which are left out.", "Coordinates of k are in the reciprocal axes of the conventional cell.", "The remaining notes are on the crystal's structure and ground state.", "In our tests on five chlorides and bromides, the gap in r²SCAN with a U was up to 1.5 eV too narrow. We have tested no fluoride, whose gap may be several eV too narrow.", "r²SCAN+U can choose the wrong magnetic order, or give one to a crystal that really has none.", "A U can give moments to a compound with one d electron that really has none, as it does the metal SrVO₃, and VO₂, whose ions really pair.", "With a U, an order of the d orbitals can distort a crystal far more than it really does."], "caution": "Some of these results are doubtful; see the notes after them.", "values": {"electron_mass_mₑ": 2.6, "electron_masses_by_direction_mₑ": {"along c": 1.6, "along b": 1.9, "normal to the bc plane": 27}, "electron_density_of_states_mass_mₑ": 2.5, "effective_density_of_conduction_states_at_300_K_per_cm3": 1e+20, "conduction_bottom_at": "zone-boundary point k = (1, 0, 0)", "distance_to_the_next_conduction_band_of_its_spin_eV": 0.36, "distance_to_the_conduction_bottom_of_the_other_spin_eV": 0.69, "hole_mass_mₑ": 15, "hole_masses_by_direction_mₑ": {"at 17° from the normal to the ab plane": 8.4, "along b": 19, "at 17° from a": 31}, "hole_density_of_states_mass_mₑ": 14, "effective_density_of_valence_states_at_300_K_per_cm3": 1.2e+21, "valence_top_at": "near k = (0.41, 0, −0.62)", "distance_to_the_next_valence_band_of_its_spin_eV": 0.0, "distance_to_the_valence_top_of_the_other_spin_eV": "over 3"}, "structure": {"cell": {"a": 8.956, "b": 5.312, "c": 5.487, "beta": 122.1}, "sites": [["Ti", "4c", 0.25, 0.25, 0], ["F", "4e", 0, 0.6458, 0.25], ["F", "8f", 0.2007, 0.051, 0.2444]], "relaxed_in": "r²SCAN+U (U = 1.4 eV on Ti)", "starting_structure": "a measured one from the Crystallography Open Database"}, "ground_state": {"method": "r²SCAN+U", "program": "dft", "energy_above_hull_meV_per_atom": 0, "magnetic_order": "ferromagnetic"}, "notes_on_the_results": {"notes": ["Holes, whose edge lies at a point near k = (0.41, 0, −0.62): 8.40 mₑ at 17° from the normal to the ab plane, 18.8 along b and 31.1 at 17° from a, with a harmonic mean of 14.7. Their density-of-states mass, that of one band with both spins which would hold as many carriers as all their valleys do, is 13.5 mₑ. At the edge's own wavevector, the next band of its spin lies 0.07 eV lower. Among the states within 0.1 eV of the edge, that vertical distance falls to zero. The other spin's edge lies about 4.54 eV lower.", "The gap of these bands, 1.46 eV, is well under HSE06's, 2.69, but HSE06 can overstate the gaps of such compounds, so either may be the nearer.", "The remaining notes are on the crystal's structure and ground state.", "The crystal's relaxation began in space group R-3c with 8 atoms in the primitive cell, and didn't keep that symmetry."], "on_the_method": {"known_error": "We have no test on magnets or on bands as narrow as its holes', whose masses depend strongly on the functional and the U, and whose real carriers often hop as small polarons."}}, "run_times": {"this_property": ["r²SCAN+U single point with band energies, 6 runs (8 atoms, 392 k-points, spin-polarised): from 14 s (bands at 260 k-points) to 29 s (bands at 148 k-points) on 16 vCPUs, summing to 2.1 min.", "BoltzTraP2, band interpolation and Boltzmann transport (8 atoms, 4 bands, 675 irreducible k-points): 12 s on 4 vCPUs (AMD EPYC).", "Together these used 34 vCPU-minutes."]}}